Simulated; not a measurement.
{"formula": "YAu4ZnAl2", "space_group": "R-3m", "property": "relaxed structure and formation energy", "method": {"name": "r²SCAN", "program": "our DFT code", "known_error": "On alloys and other crystals with few anions or none in our tests, it missed measured formation enthalpies by 0.05 eV per atom and volumes by 1.5% on average. Its competing phases and elements may have used any of our builds. Put on one zero, their energies agreed within 0.13 meV per atom in nine of ten, but about one magnetic run in fifty ended in another state."}, "notes": ["A learned potential took the relaxation's first steps, and DFT finished it. No distortion of lower symmetry was looked for, except any that an order of spins or orbitals brings, so the crystal may be unstable against one.", "The values with spin–orbit coupling rest on a further run, with no atom moved. All the others leave it out. In our tests on six compounds, our DFT code and VASP differed by 0.01 eV per atom on average in the coupling's effect on the formation energy.", "The hull is built from a list of measured and predicted phases of these elements, in the same method. Most of those were relaxed by a learned potential and then loosely by DFT, which in a few left the potential's cell as it was.", "In our tests the cohesive energies of 22 transition metals missed by 0.4 eV per atom on average, and a compound carries its elements' errors in proportion.", "The states at the Fermi level are averaged over about 0.1 eV.", "A label such as Au1 counts that element's sites, in the structure's order.", "The formation energy is relative to hcp Y (ferromagnetic in r²SCAN, unlike the real metal; the moments lower that metal by about 40 meV per Y atom), fcc Au, hcp Zn and fcc Al.", "Our list of phases has no other structure of this formula, so none was compared."], "values": {"formation_energy_eV_per_atom": -0.545, "energy_above_hull_meV_per_atom": 58, "cohesive_energy_eV_per_atom": 3.85, "band_gap_eV": 0.0, "states_at_fermi_level_per_eV_per_atom": 0.34, "unenhanced_sommerfeld_coefficient_mJ_per_K2_per_mol_of_atoms": 0.79, "density_g_per_cm3": 11.36, "volume_Å3_per_atom": 18.2, "magnetic_order": "none", "formation_energy_with_spin_orbit_eV_per_atom": -0.564, "band_gap_with_spin_orbit_eV": 0.0, "states_at_fermi_level_with_spin_orbit_per_eV_per_atom": 0.35, "dimensions_of_bonding": 3, "is_polar": false, "nearest_neighbours_Å": {"Au–Al": 2.63, "Au–Zn": 2.7, "Y–Au": 3.03}, "neighbours": {"Y": "8 Au (6 at 3.03 and 2 at 3.45 Å) and 6 Al at 3.48 Å", "Au1": "3 Zn at 2.70 Å, 4 Al (3 at 2.75 and 1 at 2.91 Å), 6 Au (3 at 3.10 and 3 at 3.13 Å) and 1 Y at 3.45 Å", "Au2": "3 Al at 2.63 Å, 1 Zn at 2.71 Å, 3 Y at 3.03 Å and 3 Au at 3.10 Å", "Zn": "8 Au (6 at 2.70 and 2 at 2.71 Å) [cube]", "Al": "7 Au (3 at 2.63, 3 at 2.75 and 1 at 2.91 Å), 3 Zn at 3.22 Å and 3 Y at 3.48 Å"}, "lowest_mixture_of_other_formulas": [{"formula": "Y2Au6Al3", "space_group": "R-3c", "share_of_atoms": 0.516, "formation_energy_eV_per_atom": -0.73, "structure_is_by_analogy": true}, {"formula": "YAu6Zn6", "space_group": "P6/mmm", "share_of_atoms": 0.271, "formation_energy_eV_per_atom": -0.409, "structure_is_from": "Alexandria"}, {"formula": "AuAl2", "space_group": "Fm-3m", "share_of_atoms": 0.141, "formation_energy_eV_per_atom": -0.483, "structure_is_from": "the Materials Project"}, {"formula": "Y2Au9Al3", "space_group": "C2/c", "share_of_atoms": 0.073, "formation_energy_eV_per_atom": -0.651, "structure_is_from": "Alexandria"}], "energy_above_that_mixture_meV_per_atom": 58}, "structure": {"cell": {"a": 4.386, "c": 26.211}, "sites": [["Y", "3a", 0, 0, 0], ["Au", "6c", 0, 0, 0.1315], ["Au", "6c", 0, 0, 0.3967], ["Zn", "3b", 0, 0, 0.5], ["Al", "6c", 0, 0, 0.2424]], "relaxed_in": "r²SCAN", "before_relaxation": {"source": "a calculated one from the Alexandria database", "space_group": "R-3m", "cell": {"a": 4.433, "c": 26.283}, "sites": [["Y", "3a", 0, 0, 0], ["Au", "6c", 0, 0, 0.1321], ["Au", "6c", 0, 0, 0.3954], ["Zn", "3b", 0, 0, 0.5], ["Al", "6c", 0, 0, 0.2437]]}}, "notes_on_the_results": {"notes": ["No lower state came from starting with parallel spins."]}, "run_times": {"relaxation_and_ground_state": ["The learned potential PET-MAD, first guess at the structure, which DFT may not use (8 atoms): 11 s on 4 vCPUs (AMD EPYC).", "Our DFT code, r²SCAN single point, 5 runs (8 atoms): from 9 s (64 k-points, spin-polarised) to 15 s (722 k-points) on 4 vCPUs (AMD EPYC), summing to 61 s.", "Our DFT code, r²SCAN relaxation (8 atoms, 338 k-points, 5 steps): 8 s on 16 vCPUs (AMD EPYC).", "Our DFT code, r²SCAN single point with band energies (8 atoms, 392 k-points, bands at 156 k-points): 10 s on 16 vCPUs (AMD EPYC).", "Our DFT code, r²SCAN single point with density of states (8 atoms, 196 k-points, 1,568-point k-mesh for the density of states): 15 s on 4 vCPUs (AMD EPYC).", "Our DFT code, r²SCAN+SOC single point with density of states (8 atoms, 196 k-points, 1,568-point k-mesh for the density of states): 22 s on 16 vCPUs (AMD EPYC).", "Together these used 16 vCPU-minutes."]}}